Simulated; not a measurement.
{"property": "adsorption energy", "adsorbate": "BuNH2", "adsorbate_name": "butylamine", "adsorbate_formula": "C4H11N", "surface": "bare Cu(111)", "series": ["Adsorption of ammonia and the primary amines, RNH2, on bare Cu(111), changing the group R", "Adsorption of butyl compounds, BuX, on bare Cu(111), changing the head group X", "Adsorption of BuNH2 on the close-packed faces of bare metals, changing the metal", "Adsorption of BuNH2 on the metals, nitrides and oxides that meet in selective deposition, changing the surface"], "definition": "The energy of the slab with one adsorbate, less those of the relaxed clean slab and the free adsorbate, so that a negative one means binding. It has no zero-point, thermal or spin–orbit term.", "method": "Plane-wave PAW DFT, with a dipole correction and Gaussian smearing of 0.2 eV, extrapolated to none. r²SCAN+rVV10 relaxed the slabs at a cutoff of 570 eV with a shifted 2×2 mesh, and their energies are single points with a shifted 4×4 mesh. rev-vdW-DF2 and vdW-DF2 each relaxed the lowest structure and its references again, with no search of its own (so a looser form may be lower in it) and with the slab scaled to its own lattice, at 510 eV (570 for vdW-DF2). The free adsorbate is in a box, at Γ with 0.01 eV of smearing, relaxed from a conformer that the learned potential OrbMol chose. The DFT code's cutoffs are the middle of a smooth edge, and its single points have its search for lower electronic states. The slab's runs have no spin.", "slab": "The slab was cut from the bulk crystal, with 4 atomic layers. The lowest 2 are held at the bulk's places. Its cell has 64 Cu, and one adsorbate on one side, which is 1.14 per nm².", "search": "The learned potential PET-MAD with D3 and another learned potential proposed poses from 240 starts and 48 further moves. DFT took a few steps in 10 trials, and went on to relax 3. The search was for the whole molecule, and didn't look for its reactions, whose products may lie much lower. Starts were put in contact, so a barrier may lie between the gas and a structure here.", "known_errors": "Against 16 measured energies of NH₃ and small organic molecules on Cu, Ag, Au and Pt, r²SCAN+rVV10 failed our check. It missed them by 0.22 eV on average (31% of their mean), always binding too strongly, and changes between like cases by 0.22 eV (42%). The other methods' errors in the energies were 11% in rev-vdW-DF2, 34% in vdW-DF2 and 55% in RPBE (4 cases). Against the RPA on its own structures, on Cu, Ru, Mo and TiN, r²SCAN+rVV10 bound molecules more strongly by 0.42 eV on average (44%, in 38 cases), and atoms and radicals by 0.45 eV (12%, in 17). rev-vdW-DF2 did so by 21% and 13%. In 70 random cases, two searches that were at least as thorough as this one differed by over 0.05 eV in five (by up to 1.2 eV, or about 50%), and in a sixth only one of them found a minimum with the molecule whole. So a lower structure is missed in a few per cent or more. In 25 cases, 1.3 to 2 times the area moved the energy by 0.02 eV on average (1%), and 0.19 at most. On ten metallic faces two more held layers moved CO's and O's energies by 0.06 eV on average (2%), and by 0.13 at most.", "adsorption_energy_eV": {"r²SCAN+rVV10": -1.23, "rev-vdW-DF2": -1.02, "vdW-DF2": -0.77}, "agreement": "The 3 functionals agree on the sign. They span 0.46 eV, or 37% of r²SCAN+rVV10's value.", "log10_of_the_desorption_rate_per_s": {"about": "Only an estimate, which takes the binding energy for the barrier. Its prefactor of 1e16 per second is assumed, and could be off by two or three powers of ten. Each 0.1 eV of error in the energy is about another, and r²SCAN+rVV10 mostly binds too strongly, so the true rate is probably higher, and may lie outside the range. A reaction may come first.", "150 °C": {"r²SCAN+rVV10": 1, "range_over_the_functionals": [1, 7]}, "300 °C": {"r²SCAN+rVV10": 5, "range_over_the_functionals": [5, 9]}}, "in_r²SCAN+rVV10": {"geometry": {"about": "A bond here is a distance within 0.4 Å of the sum of two covalent radii, or 0.3 Å with H.", "binding": "Its N is bonded to 1 Cu of the surface.", "bonds_to_the_surface": {"adsorbate N (which had bonds to 1 C and 2 H) to surface Cu": {"ang": [2.1], "bond_index_ICOBI": [0.2]}}, "height_of_its_lowest_N_over_the_outermost_Cu_ang": 2.26, "its_most_changed_bonds_free_and_adsorbed_ang": {"C–N": [[1.461, 1.483]], "C–C": [[1.526, 1.513], [1.524, 1.521], [1.523, 1.521]], "C–H": [[1.097, 1.107], [1.092, 1.096], [1.095, 1.098], [1.095, 1.097]]}, "angles_free_and_adsorbed_deg": {"at its bonded N": [[106.0, 109.8, 109.9], [106.1, 110.1, 110.1]]}, "largest_move_in_the_slab_but_for_H_ang": {"Cu": 0.17}, "shortest_distance_to_its_periodic_images_ang": 3.95}, "parts_of_the_energy_eV": {"straining_the_slab": 0.08, "straining_the_adsorbate": 0.05, "between_its_periodic_images_without_the_slab": 0.0, "joining_the_two_in_those_shapes": -1.36}, "rVV10's_term_within_the_whole_eV": -0.45, "bader_charges_e": {"net_on_the_adsorbate's_atoms": 0.06, "at_its_closest_bonds_before_and_after": {"adsorbate N (which had bonds to 1 C and 2 H)": [-1.04, -1.06], "surface Cu": [-0.03, 0.17]}}, "dipole_of_the_free_adsorbate_debye": 1.37, "work_function_clean_and_covered_eV": [4.93, 3.66], "d_band_centre_of_the_clean_site_from_the_fermi_level_eV": {"Cu": -2.61}, "other_relaxed_structures": [{"binding": "Its H is near enough to the surface's Cu for a long or partial bond.", "closest_bonds": ["adsorbate H (which had bonds to 1 C) to surface Cu, 2.09 Å"], "energy_from_the_same_zero_eV": -0.74}], "structure": {"about": "In Å, from the slab's nearest atom, with z along the outward normal.", "cell_ang": [[10.07, 0.0, 0.0], [-5.035, 8.721, 0.0], [0.0, 0.0, 27.0]], "adsorbate": ["C 1.95 -4.22 3.51", "C 0.67 -3.42 3.40", "C 0.92 -1.99 2.95", "C -0.35 -1.17 2.85", "N -0.12 0.09 2.09", "H 2.48 -4.24 2.55", "H 2.63 -3.79 4.25", "H 1.75 -5.26 3.80", "H 0.00 -3.90 2.67", "H 0.13 -3.42 4.36", "H 1.41 -2.01 1.96", "H 1.64 -1.50 3.62", "H -1.12 -1.73 2.32", "H -0.73 -0.94 3.85", "H -0.89 0.73 2.24", "H 0.72 0.56 2.43"], "nearest_atoms_of_the_slab": ["Cu 0.00 0.00 0.00", "Cu 1.27 -2.19 -0.20", "Cu -1.28 -2.20 -0.20", "Cu 2.51 -4.36 -0.17", "Cu -1.27 2.21 -0.20", "Cu -0.01 -4.36 -0.18", "Cu -2.55 0.00 -0.20", "Cu 1.26 2.21 -0.19", "Cu 2.54 0.00 -0.19", "Cu 3.78 -2.18 -0.18", "Cu -3.79 -2.18 -0.17", "Cu 5.03 -4.36 -0.17", "Cu 1.26 -6.54 -0.17", "Cu -2.52 -4.36 -0.16"]}}, "as_the_other_functionals_relaxed_it": {"rev-vdW-DF2": {"lattice_longer_by_percent": 1.3, "bond_from_its_N_to_Cu_ang": 2.12}, "vdW-DF2": {"lattice_longer_by_percent": 5.4, "bond_from_its_N_to_Cu_ang": 2.23}}, "orbital_levels_from_the_vacuum_eV": {"about": "An empty level within 1.2 eV of the vacuum is left out.", "r²SCAN+rVV10": {"free_adsorbate": {"highest_filled": -5.62}}}, "runs_below": "They are those on the slab with its adsorbate, and any that ran out of memory. The references' had like inputs, and are left out with their warnings. The first steps were stopped after six on purpose, which the DFT code can call a failure.", "run_times": ["relaxations with a learned potential, and not DFT (80 atoms): 23 s on one shared H100.", "search for poses with the learned potential PET-MAD-S 1.6.0 and D3 (80 atoms): 1,042 s on 16 vCPUs (AMD EPYC).", "r²SCAN+rVV10 first steps from several poses in the DFT code, 3 runs (80 atoms): 372 to 775 s each on 8 vCPUs (AMD EPYC).", "r²SCAN+rVV10 relaxation, 3 runs (80 atoms): 58 to 895 s each on 8 vCPUs (AMD EPYC, Intel Xeon).", "r²SCAN+rVV10 single point, 2 runs (80 atoms): 185 to 498 s each on 16 vCPUs (AMD EPYC).", "rev-vdW-DF2 relaxation (80 atoms): 133 s on 8 vCPUs (AMD EPYC).", "rev-vdW-DF2 single point (80 atoms): 101 s on 16 vCPUs (Intel Xeon).", "vdW-DF2 relaxation (80 atoms): 410 s on 8 vCPUs (AMD EPYC).", "vdW-DF2 single point (80 atoms): 84 s on 16 vCPUs (AMD EPYC)."]}